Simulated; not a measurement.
{"formula": "ZrRhCu2", "space_group": "I-4m2", "property": "electric field gradients and quadrupole couplings", "method": {"name": "r²SCAN", "program": "dft", "known_error": "In our tests on 74 crystals, 83 quadrupole couplings of various elements lay typically 10% from the measured ones, and within 25% four times in five, though small ones can be far off."}, "notes": ["The gradients are for atoms at rest. Vzz is the tensor's principal value of largest size. A coupling is the size of eQVzz/h, for the isotope's tabulated quadrupole moment Q (Stone, IAEA, INDC(NDS)-0833, 2021). A site's number counts its element's sites in the structure's order."], "caution": "Some of these results are doubtful; see the notes after them.", "values": {"sites": {"Zr": {"Vzz_1e21_V_per_m2": -2.88, "asymmetry": 0.0, "isotope": "91Zr", "quadrupole_coupling_size_MHz": 12.3, "highest_NQR_line_MHz": 3.68}, "Rh": {"Vzz_1e21_V_per_m2": 1.07, "asymmetry": 0.0}, "Cu1": {"Vzz_1e21_V_per_m2": -5.3, "asymmetry": 0.0, "Vzz_axis": "along c", "isotope": "63Cu", "quadrupole_coupling_size_MHz": 28.2, "highest_NQR_line_MHz": 14.1}, "Cu2": {"Vzz_1e21_V_per_m2": 2.41, "asymmetry": 0.0, "Vzz_axis": "along c", "isotope": "63Cu", "quadrupole_coupling_size_MHz": 12.8, "highest_NQR_line_MHz": 6.4}}}, "structure": {"cell": {"a": 3.861, "c": 7.798}, "sites": [["Zr", "2a", 0, 0, 0], ["Rh", "2c", 0, 0.5, 0.25], ["Cu", "2b", 0, 0, 0.5], ["Cu", "2d", 0, 0.5, 0.75]], "relaxed_in": "r²SCAN", "starting_structure": "a calculated one from the Alexandria database"}, "ground_state": {"method": "r²SCAN", "program": "dft", "energy_above_hull_meV_per_atom": 64, "magnetic_order": "none"}, "notes_on_the_results": {"notes": ["By Löwdin's projections, Cu1's d orbitals hold 9.69 electrons, and dxy + dx²−y² − (dxz + dyz)/2 − dz² is −0.05, with z along the axis of Vzz; Cu2's d orbitals hold 9.67 electrons, and dxy + dx²−y² − (dxz + dyz)/2 − dz² is 0.00, with z along the axis of Vzz. These counts move charge from anions to cations, so they compare only between sites with like neighbours, and to about 0.03 electron. A positive imbalance makes Vzz more positive, but uneven p orbitals, which aren't counted, often outweigh it.", "At Zr and Rh, a coarser mesh of k-points may change the gradient by up to a quarter, or by 0.04 × 10²¹ V/m² where it is small.", "The remaining notes are on the crystal's structure and ground state.", "Another structure of this formula, one from Alexandria in space group I4/mmm, lies 62 meV per atom below the crystal."]}, "run_times": {"this_property": ["r²SCAN single point with electric field gradients (4 atoms, 18,000 k-points): 22 s on 16 vCPUs (AMD EPYC).", "r²SCAN single point with electric field gradients (4 atoms, 6,615 k-points): 59 s on 4 vCPUs (Intel Xeon).", "r²SCAN single point (4 atoms, 3,456 k-points): 42 s on 4 vCPUs (Intel Xeon).", "Together these used 13 vCPU-minutes."]}}